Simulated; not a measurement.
{"formula": "IrAgIn4", "space_group": "I4/mcm", "property": "plasma frequency and Fermi velocity", "method": {"name": "r²SCAN", "program": "The DFT code and BoltzTraP2 26.3.1", "known_error": "In our tests on 28 metals, its plasma frequencies missed the measured ones by 13% in the median and were mostly too high, most of all in the magnets Fe and FeSn, at 1.7 and 2.6 times the measured."}, "notes": ["BoltzTraP2 interpolated the bands from 1352 irreducible k-points. The sums over the Fermi surface are at 300 K, without spin–orbit coupling. The plasma frequency is Drude's, unscreened. All electrons are taken to have one mean free path λ, which isn't calculated. Correlations that make electrons heavier are left out."], "structure": {"cell": {"a": 6.677, "c": 11.411}, "sites": [["Ir", "4a", 0, 0, 0.25], ["Ag", "4c", 0, 0, 0], ["In", "16l", 0.162, 0.662, 0.1369]], "relaxed_in": "r²SCAN", "starting_structure": "a calculated one, made by putting other elements into a structure from the Materials Project or the Crystallography Open Database and relaxing it with the learned potential PET-OMat"}, "values": {"plasma_frequency_eV": 4.63, "rms_fermi_velocity_1e5_m_per_s": 6.13, "resistivity_times_mean_free_path_1e-16_ohm_m2": 15.3, "lowest_plasma_frequency_eV": 3.86, "highest_plasma_frequency_eV": 4.97, "resistivity_times_mean_free_path_along_best_axis_1e-16_ohm_m2": 13.7, "resistivity_times_mean_free_path_along_worst_axis_1e-16_ohm_m2": 19.7}, "ground_state": {"method": "r²SCAN", "program": "dft", "energy_above_hull_meV_per_atom": 52, "magnetic_order": "none"}, "notes_on_the_results": {"notes": ["The plasma frequency is 4.97 eV in the ab plane and 3.86 along c, with a root mean square of 4.63. On their own k-mesh, these sums have 0.46 states per eV and atom at the Fermi level.", "The resistivity times λ is 13.7 × 10⁻¹⁶ Ω m² in the ab plane and 19.7 along c, with a harmonic mean of 15.3."]}, "run_times": {"this_property": ["r²SCAN single point with band energies (12 atoms, 200 k-points, bands at 38 k-points): 25 s on 4 vCPUs (AMD EPYC).", "r²SCAN single point with band energies, 8 runs (12 atoms, 200 k-points): from 10 s (bands at 84 k-points) to 67 s (bands at 1,352 k-points) on 16 vCPUs (AMD EPYC), summing to 4.0 min.", "BoltzTraP2, band interpolation and Boltzmann transport, 5 runs (12 atoms, 6 bands): from 6 s (38 irreducible k-points) to 18 s (1,352 irreducible k-points) on 4 vCPUs (AMD EPYC), summing to 45 s.", "Together these used 68 vCPU-minutes."]}}